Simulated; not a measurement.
{"formula": "RbCu2Br3", "space_group": "Cmcm", "property": "effective masses", "method": {"name": "r²SCAN+rVV10 without spin–orbit coupling or phonons, as the bare bands' conductivity masses, averaged over each edge's carriers at 300 K", "program": "The DFT code and BoltzTraP2 26.3.1", "known_error": "We have no test on bands as narrow as its holes', whose masses depend strongly on the functional, and whose real carriers often hop as small polarons, while in our tests the electrons' masses of 12 semiconductors were 8% off HSE06's."}, "notes": ["A carrier's mass is the harmonic mean over directions.", "The distance to the next band is the least at one k-point, among the states within 0.1 eV of the edge.", "A density-of-states mass gives the effective density of states at 300 K, and can lie under the conductivity mass where a band isn't parabolic.", "The remaining notes are on the crystal's structure and ground state.", "r²SCAN binds monovalent Cu in halides too weakly against divalent Cu and the metal, by 0.3 to 0.5 eV for each Cu atom in our tests against measurement. So it makes the real CuCl, CuBr and CuI unstable, and halides with less Cu too stable.", "r²SCAN+rVV10 puts Cu's and Ag's filled d levels too high, so such a compound's gap is typically 1 to 2 eV too narrow, and can close."], "structure": {"cell": {"a": 10.051, "b": 12.448, "c": 5.197}, "sites": [["Rb", "4c", 0, 0.1964, 0.25], ["Cu", "8e", 0.3294, 0, 0], ["Br", "4c", 0, 0.6115, 0.25], ["Br", "8g", 0.2089, 0.8691, 0.25]], "relaxed_in": "r²SCAN+rVV10", "starting_structure": "a calculated one from the Materials Project"}, "values": {"electron_mass_mₑ": 0.33, "electron_masses_by_direction_mₑ": {"along b": 0.32, "along a": 0.32, "along c": 0.36}, "electron_density_of_states_mass_mₑ": 0.33, "effective_density_of_conduction_states_at_300_K_per_cm3": 4.7e+18, "conduction_bottom_at": "Γ", "distance_to_the_next_conduction_band_eV": 1.28, "hole_mass_mₑ": 14, "hole_masses_by_direction_mₑ": {"along c": 9.1, "along b": 18, "along a": 23}, "hole_density_of_states_mass_mₑ": 11, "effective_density_of_valence_states_at_300_K_per_cm3": 9.2e+20, "valence_top_at": "Γ", "distance_to_the_next_valence_band_eV": 0.0}, "ground_state": {"method": "r²SCAN+rVV10", "program": "dft", "energy_above_hull_meV_per_atom": 5, "magnetic_order": "none"}, "run_times": {"this_property": ["r²SCAN+rVV10 single point with band energies, 5 runs (12 atoms, 32 k-points): from 8 s (bands at 36 k-points) to 17 s (bands at 320 k-points) on 16 vCPUs (AMD EPYC), summing to 63 s.", "r²SCAN+rVV10 single point with band energies (12 atoms, 32 k-points, bands at 33 k-points): 9 s on 4 vCPUs (AMD EPYC).", "BoltzTraP2, band interpolation and Boltzmann transport (12 atoms, 9 bands, 348 irreducible k-points): 13 s on 4 vCPUs (AMD EPYC).", "Together these used 18 vCPU-minutes."]}}